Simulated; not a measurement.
{"material": "amorphous Si₄₇Y₃₁Al₂₂ oxide", "family": "silicate glasses and oxynitrides", "design": {"base": "Si", "second": "Al", "second_percent": 22, "third": "Y", "third_percent": 31, "fourth": null, "fourth_percent": 0, "nitrogen": 0}, "nominal_atomic_percent": {"Al": 8.04, "O": 63.44, "Si": 17.18, "Y": 11.33}, "method": "One cell of this glass, which learned potentials quenched from the melt and DFT then relaxed. One cell's values scatter about the glass's. Springs kept the hot anions from pairing. So fast a quench leaves more disorder than a real glass has, and the composition may really crystallise or unmix. VASP then calculated the cells in r²SCAN+rVV10 at one k-point, without spin. A cell counts as relaxed if no force is over 0.15 eV/Å. A learned potential proposes how the ions follow a strain or a field, and directions in which it slides are pinned. That can leave one cell's modulus a fifth too high. The moduli are Voigt's averages, an upper bound. Neighbours are counted within 1.32 times the cation's usual distance to its three nearest anions, and their means are over the cations. The mean bond length averages each kind of bond's median. The formation energy is from the elements' crystals and molecules, whose runs had their own cutoff and k-meshes, with no correction. The electrons' responses are plain r²SCAN's. The spectrum is of independent electrons on a finer mesh, with the empty bands raised by HSE06's shift. Tauc's line is fitted where α is 30,000 to 200,000 per cm, and no gap is given where it ends well below the cells' lowest transitions. The index is at 633 nm, from ε∞ in a finite field, with that spectrum's dispersion.", "check_against_measurements": {"summary": "Against measurements on dense films and bulk glasses of oxides and oxynitrides, this method's mean error, and its root-mean-square error in a change, were: density 1% low and 5% (45 cases); Young's modulus 18% low and 21% (29 cases); index 1% high and 3% (34 cases); dielectric constant κ 3% low and 37% (76 cases); Tauc gap 13% low and 23% (31 cases, and 1 with no value). Over amorphous materials of all sorts, they were 1% high and 2% for 50 bond lengths, and 1% high and 13% for 53 coordination numbers. No formation energy or thermal conductivity was compared.", "properties": {"density": {"bar": "met", "least_change_taken_as_resolved": "12%"}, "Young's modulus": {"bar": "missed, with an error in a change of 21% (23% among films), against a bar of 11% and 64% for predicting no change", "least_change_taken_as_resolved": "26%"}, "refractive index": {"bar": "missed, with an error in a change of 4.1% among films, against a bar of 3.5% and 19% for predicting no change", "least_change_taken_as_resolved": "7%"}, "dielectric constant κ": {"bar": "missed, with an error in a change of 37% (45% among films), against a bar of 15% and 90% for predicting no change", "least_change_taken_as_resolved": "45%"}, "Tauc gap": {"bar": "missed, with an error in a change of 23%, against a bar of 9% and 39% for predicting no change", "least_change_taken_as_resolved": "26%"}, "mean bond length": {"bar": "missed, with an error in a change of 2.7% among films, against a bar of 2% and 22% for predicting no change", "least_change_taken_as_resolved": "4%"}, "mean coordination number": {"bar": "missed, with an error in a change of 13% (15% among films), against a bar of 10% and 69% for predicting no change", "least_change_taken_as_resolved": "17%"}}}, "atoms_in_the_cell": {"Al": 8, "O": 64, "Si": 17, "Y": 12}, "density_g_per_cm3": 3.597, "youngs_modulus_gpa": 98.872, "mean_coordination": 4.892, "mean_bond_length_angstrom": 1.952, "formation_energy_ev_per_atom": -3.324, "static_dielectric_constant": 10.314, "refractive_index": 1.712, "tauc_gap_ev": 6.311, "bulk_modulus_gpa": 80.226, "shear_modulus_gpa": 38.187, "electronic_dielectric_constant": 2.88, "hse06_gap_between_levels_at_gamma_ev": 5.569, "failures": [], "structure_from_the_learned_potential": {"cubic_cell_side_angstrom": 10.892, "positions_angstrom": {"Al": [[5.343, 9.922, 8.71], [7.757, 0.26, 4.846], [8.373, 0.374, 9.077], [2.793, 9.329, 10.485], [9.428, 7.796, 6.435], [3.746, 2.95, 10.793], [0.835, 10.554, 2.091], [3.893, 4.991, 4.058]], "O": [[10.161, 1.313, 8.934], [8.817, 6.134, 10.69], [10.821, 7.966, 10.378], [5.347, 4.794, 9.711], [1.16, 2.608, 5.1], [7.882, 10.665, 3.208], [5.481, 2.582, 0.161], [3.432, 6.171, 8.136], [4.83, 8.496, 4.207], [8.076, 8.113, 7.598], [9.48, 9.795, 9.273], [6.235, 7.449, 9.197], [10.15, 8.803, 5.132], [3.112, 4.401, 0.732], [7.786, 2.311, 2.031], [2.04, 1.179, 7.493], [8.361, 7.186, 5.023], [10.529, 10.471, 3.306], [5.528, 5.38, 3.474], [0.286, 0.359, 0.602], [2.439, 7.69, 0.204], [7.78, 9.074, 1.151], [1.311, 6.098, 6.548], [10.617, 2.925, 0.005], [0.081, 8.523, 7.611], [5.13, 7.021, 1.38], [3.679, 9.958, 1.026], [9.408, 0.376, 5.581], [8.984, 3.075, 6.426], [3.936, 3.251, 3.897], [2.895, 5.961, 2.903], [1.477, 9.791, 9.378], [3.669, 5.431, 5.716], [3.04, 1.564, 0.637], [0.212, 3.975, 7.72], [8.677, 0.947, 10.777], [9.661, 6.031, 7.027], [1.221, 8.794, 1.91], [4.089, 2.449, 6.643], [5.476, 8.819, 7.149], [6.725, 9.895, 5.373], [10.664, 4.742, 5.003], [10.052, 7.312, 1.829], [3.487, 2.917, 9.051], [7.818, 4.076, 3.809], [4.297, 0.389, 8.423], [1.066, 10.78, 5.589], [7.621, 1.174, 7.69], [6.623, 3.662, 6.86], [2.377, 0.325, 2.84], [4.015, 10.507, 5.715], [1.325, 3.976, 2.82], [0.978, 5.919, 1.041], [5.02, 0.887, 2.455], [9.376, 4.603, 1.808], [4.075, 8.91, 9.412], [6.956, 1.784, 5.154], [6.231, 6.215, 6.82], [7.659, 6.593, 2.254], [10.059, 2.685, 3.406], [7.729, 3.607, 9.865], [6.438, 4.66, 1.188], [6.854, 10.259, 9.544], [2.966, 8.02, 6.195]], "Si": [[5.204, 9.414, 5.491], [2.85, 6.516, 6.653], [0.061, 5.129, 6.601], [0.736, 7.555, 0.893], [2.064, 4.999, 1.81], [10.275, 1.386, 10.619], [6.543, 7.566, 7.594], [10.577, 10.331, 4.902], [9.018, 6.109, 1.396], [3.491, 1.709, 7.962], [8.778, 3.377, 2.705], [7.538, 2.368, 6.617], [6.14, 5.975, 2.09], [0.379, 3.535, 4.057], [0.021, 9.049, 9.134], [3.597, 0.568, 1.738], [6.359, 3.879, 10.61]], "Y": [[3.002, 1.458, 4.927], [8.603, 8.567, 3.245], [7.937, 5.2, 5.67], [5.998, 2.87, 3.268], [7.129, 0.246, 1.266], [8.085, 8.273, 10.135], [3.555, 8.155, 2.553], [4.286, 6.716, 10.085], [9.692, 4.277, 9.592], [2.279, 9.769, 7.16], [10.814, 1.836, 6.897], [4.771, 4.408, 7.547]]}}, "structure_relaxed_by_dft": {"cubic_cell_side_angstrom": 10.873, "positions_angstrom": {"Al": [[5.328, 9.908, 8.704], [7.752, 0.263, 4.84], [8.362, 0.372, 9.065], [2.784, 9.318, 10.46], [9.416, 7.783, 6.434], [3.754, 2.951, 10.773], [0.834, 10.527, 2.092], [3.884, 4.987, 4.05]], "O": [[10.156, 1.288, 8.92], [8.795, 6.136, 10.673], [10.8, 7.946, 10.362], [5.345, 4.78, 9.69], [1.157, 2.594, 5.088], [7.854, 10.658, 3.2], [5.488, 2.56, 0.143], [3.409, 6.165, 8.13], [4.835, 8.478, 4.199], [8.058, 8.096, 7.589], [9.453, 9.772, 9.254], [6.211, 7.438, 9.188], [10.133, 8.781, 5.129], [3.128, 4.405, 0.727], [7.761, 2.312, 2.01], [2.031, 1.182, 7.477], [8.336, 7.183, 5.014], [10.502, 10.446, 3.294], [5.52, 5.375, 3.484], [0.296, 0.34, 0.597], [2.426, 7.679, 0.202], [7.749, 9.052, 1.155], [1.292, 6.107, 6.535], [10.617, 2.919, 10.872], [0.067, 8.491, 7.594], [5.119, 7.01, 1.382], [3.665, 9.945, 1.019], [9.401, 0.378, 5.57], [8.974, 3.079, 6.41], [3.926, 3.248, 3.884], [2.884, 5.953, 2.895], [1.468, 9.771, 9.353], [3.645, 5.418, 5.707], [3.034, 1.573, 0.636], [0.223, 3.965, 7.702], [8.673, 0.938, 10.764], [9.63, 6.012, 7.015], [1.232, 8.77, 1.925], [4.084, 2.448, 6.632], [5.463, 8.815, 7.142], [6.734, 9.87, 5.375], [10.649, 4.734, 4.978], [10.05, 7.297, 1.835], [3.472, 2.925, 9.039], [7.804, 4.071, 3.796], [4.282, 0.395, 8.426], [1.083, 10.749, 5.569], [7.611, 1.177, 7.687], [6.606, 3.666, 6.844], [2.366, 0.325, 2.841], [4.024, 10.499, 5.707], [1.323, 3.958, 2.801], [0.971, 5.894, 1.018], [5.001, 0.889, 2.461], [9.373, 4.595, 1.8], [4.062, 8.889, 9.393], [6.944, 1.779, 5.154], [6.2, 6.21, 6.803], [7.65, 6.579, 2.259], [10.04, 2.665, 3.386], [7.747, 3.609, 9.847], [6.429, 4.648, 1.186], [6.837, 10.251, 9.538], [2.966, 8.013, 6.181]], "Si": [[5.207, 9.4, 5.486], [2.836, 6.509, 6.643], [0.055, 5.12, 6.581], [0.737, 7.536, 0.893], [2.062, 4.987, 1.797], [10.269, 1.379, 10.6], [6.524, 7.555, 7.584], [10.567, 10.306, 4.891], [9.006, 6.103, 1.399], [3.48, 1.716, 7.954], [8.761, 3.367, 2.689], [7.528, 2.372, 6.613], [6.131, 5.959, 2.093], [0.378, 3.518, 4.039], [0.011, 9.026, 9.115], [3.583, 0.571, 1.735], [6.366, 3.866, 10.587]], "Y": [[3.002, 1.456, 4.914], [8.575, 8.563, 3.248], [7.904, 5.205, 5.652], [5.989, 2.85, 3.278], [7.098, 0.25, 1.249], [8.06, 8.256, 10.124], [3.548, 8.145, 2.553], [4.272, 6.692, 10.078], [9.708, 4.301, 9.582], [2.287, 9.762, 7.149], [10.794, 1.832, 6.891], [4.757, 4.404, 7.532]]}}, "run_times": ["melt and quench on the learned potential PET-MAD-S 1.6 (with VASP's single points, to correct its pressure), 6 runs (96 to 104 atoms): 6,535 to 7,259 s each on 4 vCPUs (AMD EPYC).", "r²SCAN+rVV10 relaxation in VASP, 6 runs (96 to 104 atoms): 209 to 624 s each on 16 vCPUs (Intel Xeon).", "r²SCAN response to a field in VASP, 4 runs (96 to 104 atoms): 952 to 1,235 s each on 16 vCPUs (AMD EPYC, Intel Xeon).", "r²SCAN+rVV10 force constants in VASP, 4 runs (96 to 104 atoms): 425 to 654 s each on 16 vCPUs (AMD EPYC, Intel Xeon).", "r²SCAN+rVV10 elastic constants in VASP, 6 runs (96 to 104 atoms): 608 to 1,483 s each on 16 vCPUs (AMD EPYC, Intel Xeon).", "HSE06 levels in VASP, 4 runs (96 to 104 atoms): 157 to 286 s each on 16 vCPUs (AMD EPYC, Intel Xeon).", "r²SCAN optical spectrum in VASP, 4 runs (96 to 104 atoms): 410 to 914 s each on 16 vCPUs (AMD EPYC, Intel Xeon)."]}